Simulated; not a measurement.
{"formula": "InAlO3", "space_group": "R-3", "property": "lattice thermal conductivity", "of": {"temperature_K": 600}, "method": {"name": "the phonons' Boltzmann equation with three-phonon, four-phonon and isotope scattering, and wave-like tunnelling between branches, on forces from r²SCAN", "program": "The DFT code, phono3py 4.13 and FourPhonon 1.3, with our own scripts for the force constants", "known_error": "In our test of r²SCAN near 300 K on 44 crystals that are bonded in three dimensions, it lay typically 13% above single crystals' measured values and 50% above polycrystals', and one in ten was off by a factor of 2."}, "notes": ["In and Al are ordered here on sites with like surroundings, over which a real sample may mix them at random. The conductivity is the ordered model's. Scattering by disorder is left out, so the disordered alloy's may be several times lower, above all where it mixes unlike masses.", "The conductivity is a mean over directions, for the perfect lattice as it is at 0 K, whether or not that survives to this temperature.", "The force constants were fitted to the forces in 142 randomly displaced supercells, with Born charges found by perturbation theory with r²SCAN.", "The strongest bonds set the cubic forces' share, which says little of a loosely held atom.", "The carriers' medians are weighted by the heat that each mode carries, and that of the free path needn't be the product of the other two. These medians follow whichever modes still carry the heat, so more scattering can raise them.", "Branches are counted from the lowest at each wavevector.", "The phonons' mesh has 1,089 wavevectors, and a listed mode's share of the heat is that of all its equivalent wavevectors together. The modes nearest Γ also stand for the longer waves that the mesh misses, so their shares, and those of the lowest frequencies, depend on the mesh.", "Tunnelling between branches is in the conductivity, and is left out of the shares of the heat and of the medians.", "Wavevectors q are in the reciprocal axes of the conventional cell.", "The remaining notes are on the crystal's structure and ground state.", "The gap in r²SCAN is typically 20 to 30% too narrow, by our tests."], "caution": "The crystal's structure or ground state is in some doubt; see the notes after the results.", "values": {"conductivity_W_per_m_K": 6.0, "conductivity_by_axis_W_per_m_K": {"a": 5.9, "b": 5.9, "c": 6.3}, "isotopically_pure_conductivity_W_per_m_K": 6.0, "conductivity_in_100_nm_grains_W_per_m_K": 4.3, "conductivity_by_axis_within_one_100_nm_grain_W_per_m_K": {"a": 4.3, "b": 4.3, "c": 4.1}, "frequency_below_which_heat_is_carried_in_100_nm_grains_cm-1": {"50%": 95, "90%": 361}, "percent_of_heat_by_the_lowest_three_branches_in_100_nm_grains": 69, "lattice_thermal_diffusivity_mm2_per_s": 1.7, "isochoric_heat_capacity_MJ_per_m3_K": 3.6, "heat_carriers": {"median_free_path_nm": 35, "median_speed_km_per_s": 3.9, "median_lifetime_ps": 7.2, "percent_of_heat_capacity_that_carries_half_the_heat": 0.43}, "frequency_below_which_heat_is_carried_cm-1": {"50%": 77, "90%": 291}, "percent_of_heat_by_frequency_cm-1": {"0 to 50": 20, "50 to 100": 46, "100 to 150": 13, "150 to 200": 6, "200 to 250": 2, "250 to 300": 4, "300 to 350": 2, "350 to 400": 2, "400 to 450": 1, "over 450": 4}, "percent_of_heat_by_branch": {"1": 20, "2": 30, "3": 29, "4": 3, "5": 4, "6": 2, "7 to 30": 14}, "modes_that_carry_the_most_heat": [{"branch": 3, "at": "q = (1/11, 0, 0)", "equivalent_wavevectors": 6, "frequency_cm-1": 53, "speed_km_per_s": 7.6, "lifetime_ps": 23, "percent_of_heat": 8.4}, {"branch": 3, "at": "q = (0, 0, 1/3)", "equivalent_wavevectors": 2, "frequency_cm-1": 59, "speed_km_per_s": 7.3, "lifetime_ps": 37, "percent_of_heat": 5.7}, {"branch": 2, "at": "q = (1/11, 0, 1/3)", "equivalent_wavevectors": 6, "frequency_cm-1": 47, "speed_km_per_s": 4.4, "lifetime_ps": 37, "percent_of_heat": 4.7}, {"branch": 2, "at": "q = (1/11, 0, 0)", "equivalent_wavevectors": 6, "frequency_cm-1": 31, "speed_km_per_s": 4.6, "lifetime_ps": 30, "percent_of_heat": 4.1}, {"branch": 2, "at": "q = (0, 1/11, 1/3)", "equivalent_wavevectors": 6, "frequency_cm-1": 47, "speed_km_per_s": 4.4, "lifetime_ps": 22, "percent_of_heat": 2.8}, {"branch": 3, "at": "q = (1/11, 0, 1/3)", "equivalent_wavevectors": 6, "frequency_cm-1": 78, "speed_km_per_s": 7.1, "lifetime_ps": 8.2, "percent_of_heat": 2.7}, {"branch": 1, "at": "q = (0, 1/11, 1/3)", "equivalent_wavevectors": 6, "frequency_cm-1": 42, "speed_km_per_s": 4.5, "lifetime_ps": 19, "percent_of_heat": 2.5}, {"branch": 3, "at": "q = (0, 1/11, 1/3)", "equivalent_wavevectors": 6, "frequency_cm-1": 74, "speed_km_per_s": 6.8, "lifetime_ps": 7.3, "percent_of_heat": 2.2}], "heat_capacity_weighted_anharmonic_linewidth_percent_of_frequency": 3.1, "cubic_forces_at_classical_thermal_displacements_percent_of_harmonic": 18, "four_phonon_percent_of_heat_carrying_phonons_scattering": 8, "tunnelling_percent_of_conductivity": 10}, "structure": {"cell": {"a": 5.095, "c": 14.016}, "sites": [["In", "6c", 0, 0, 0.1362], ["Al", "6c", 0, 0, 0.3457], ["O", "18f", 0.0175, 0.3839, 0.9243]], "relaxed_in": "r²SCAN", "starting_structure": "a calculated one from the Open Quantum Materials Database"}, "ground_state": {"method": "r²SCAN", "program": "dft", "energy_above_hull_meV_per_atom": 60, "magnetic_order": "none"}, "notes_on_the_results": {"notes": ["The conductivity would be 7% higher without four-phonon scattering, and unchanged in the relaxation-time approximation.", "Our own correction for the longest sound waves, which phono3py's mesh samples poorly, gives 14% of the conductivity.", "The grains' walls are taken to scatter every phonon. The conductivity in grains includes 0.61 W/(m K) of tunnelling, which was calculated again with the walls' scattering added to the modes' widths. The values by axis within one grain include tunnelling.", "Tunnelling isn't calculated again for the mean values without four-phonon scattering and with one isotope of each element, but is held at 0.61 W/(m K).", "By the fitted force constants, the lowest optical mode at Γ is 148 cm⁻¹, moving the atoms mostly along c, with 97% of its kinetic energy on In; and the lowest mode of the waves that double the cell, at q = (1/2, 0, 1/2), is 103 cm⁻¹, with 89% of its kinetic energy on In. A mode can be low because its atoms are heavy, so these shares needn't show which atom is held most loosely.", "A separate calculation of its harmonic spectrum, by frozen waves, found no imaginary mode at its own wavevectors.", "The remaining notes are on the crystal's structure and ground state.", "Another structure of this formula, one from the Materials Project in space group P6_3/mmc, lies 28 meV per atom below the crystal."]}, "run_times": {"this_property": ["Drawing of randomly displaced supercells: 2 s on 4 vCPUs (AMD EPYC).", "r²SCAN single point, 124 runs: from 7 s (30 atoms, 12 k-points) to 23 s (50 atoms, 9 k-points) on 4 vCPUs (AMD EPYC), summing to 29 min.", "r²SCAN single point, 22 runs (50 atoms, 12 k-points): 6 to 11 s each on 16 vCPUs (AMD EPYC), summing to 3.0 min.", "r²SCAN DFPT permittivity and Born charges with their ground state (10 atoms, 98 k-points, further k-points of its own for the field's response): 10 s on 16 vCPUs (AMD EPYC).", "phono3py and FourPhonon, phonon Boltzmann transport with three-phonon scattering and randomly sampled four-phonon processes, after a fit of force constants to given forces (10 atoms, 1,089 three-phonon q-points): 4.9 min on 16 vCPUs (AMD EPYC).", "Together these used 4.1 vCPU-hours."]}}